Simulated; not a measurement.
{"formula": "Sr5Al2F16", "space_group": "Ccce", "property": "lattice thermal conductivity", "of": {"temperature_K": 300}, "method": {"name": "harmonic phonons by finite displacements in r²SCAN", "program": "Our DFT code for the forces and phonopy 4.13 for the interpolation, with our own scripts for the force constants and sums", "known_error": "In our tests of r²SCAN, 11 of 136 crystals with a measured structure had an imaginary mode, and in 7 crystals whose lowest mode was at 20i to 73i cm⁻¹, VASP's lay within 9 cm⁻¹ of it."}, "notes": ["The remaining notes are on the crystal's structure and ground state.", "The gap of a halide in r²SCAN is typically 25 to 35% too narrow, by our tests."], "caution": "Some of these results are doubtful; see the notes after them.", "values": {"conductivity_W_per_m_K": null}, "structure": {"origin_choice": 2, "cell": {"a": 7.457, "b": 12.487, "c": 14.084}, "sites": [["Sr", "4a", 0, 0.25, 0.25], ["Sr", "8g", 0, 0.25, 0.5332], ["Sr", "8h", 0.25, 0, 0.1221], ["Al", "8h", 0.25, 0, 0.3711], ["F", "16i", 0.0494, 0.0838, 0.8715], ["F", "16i", 0.1479, 0.081, 0.4623], ["F", "16i", 0.164, 0.0841, 0.2792], ["F", "16i", 0.1907, 0.1979, 0.1038]], "relaxed_in": "r²SCAN", "starting_structure": "a measured one from the Crystallography Open Database"}, "ground_state": {"method": "r²SCAN", "program": "our DFT code", "energy_above_hull_meV_per_atom": 0, "magnetic_order": "none"}, "notes_on_the_results": {"notes": ["No conductivity was calculated, since the Boltzmann equation needs every phonon to be real.", "There are imaginary modes at 1 of the 6 wavevectors that were calculated. The lowest calculated mode is 18i cm⁻¹ at Γ. It has 85% of its kinetic energy on F and 14% on Sr. F moves furthest. So the crystal would probably distort at 0 K, unless zero-point motion prevents it. Heat can make such a structure stable, which harmonic phonons can't show."]}, "run_times": {"this_property": ["Our DFT code, r²SCAN single point (46 atoms, 24 k-points): 61 s on 4 vCPUs (AMD EPYC).", "Our DFT code, r²SCAN single point, 163 runs: from 22 s (46 atoms, 24 k-points) to 83 s (92 atoms, 12 k-points) on 16 vCPUs (AMD EPYC), summing to 2.1 h.", "Our DFT code, r²SCAN DFPT permittivity and Born charges with their ground state (46 atoms, 18 k-points, further k-points of its own for the field's response): 32 s on 16 vCPUs (AMD EPYC).", "phonopy, phonon spectrum and thermal properties from given force constants (46 atoms): 14 s on 4 vCPUs (AMD EPYC).", "phonopy, phonon density of states from given force constants (46 atoms): 5 s on 4 vCPUs (AMD EPYC).", "Together these used 35 vCPU-hours."]}}